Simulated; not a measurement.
{"formula": "Mg8Ag2In", "space_group": "C2/m", "property": "optical response and colour of a metal", "method": {"name": "r²SCAN", "program": "dft", "known_error": "In our tests on 21 metals, its reflectance near 633 nm missed the measured one by 4 percentage points in the median, but by 19 to 28 in copper, TiN and AuAl₂, and in an earlier test by 38 in VN."}, "notes": ["The spectrum is that of independent particles, without local fields or spin–orbit coupling. The free electrons' damping isn't calculated, but taken as 0.1 eV. The transitions between bands are smeared by 0.1 eV, and their lifetimes, which would smooth peaks and dips, are left out.", "A reflectance is a flat surface's at normal incidence, and the colour is that of its mirror reflection in daylight. They and ε are means over polarisations. The film is free-standing and has that mean ε, and the sunlight is AM1.5G. The sphere is far smaller than the wavelength, and a value for a range is a mean over photon energy.", "The lowest plasmon is taken as the first energy at which ε₁ rises through zero with an ε₂ under 2, or under 5 if that zero is sharp. The strongest peak of energy loss can lie far higher. Over 8 eV ε₁ often grazes zero, so the plasmon can be many eV wide, and another zero could have counted. Its energy hasn't been tested against measurement."], "structure": {"cell": {"a": 7.947, "b": 12.812, "c": 5.036, "beta": 109.35}, "sites": [["Mg", "4g", 0, 0.2317, 0], ["Mg", "4i", 0.3942, 0, 0.1996], ["Mg", "8j", 0.203, 0.1209, 0.6017], ["Ag", "4h", 0, 0.3069, 0.5], ["In", "2a", 0, 0, 0]], "relaxed_in": "r²SCAN", "starting_structure": "a calculated one from the Alexandria database"}, "values": {"unscreened_plasma_energy_of_free_electrons_eV": 5.88, "least_unscreened_plasma_energy_over_polarisations_eV": 5.35, "polarisation_of_plasmon_and_onset": "in the direction in which the crystal conducts best", "lowest_plasmon_eV": 10.38, "interband_onset_eV": null, "reflectance_percent": {"450 nm": 84, "550 nm": 84, "633 nm": 83, "650 nm": 83}, "permittivity_at_633_nm": {"ε1": -27, "ε2": 16}, "interband_ε2": {"0.5 eV": 140, "0.75 eV": 83, "1 eV": 53, "1.25 eV": 39, "1.5 eV": 27, "2 eV": 15, "3 eV": 4.5, "5 eV": 0.96}, "plasmonic_quality_−ε1/ε2_at_633_nm": 1.7, "colour_CIELAB": {"L*": 93, "a*": 0, "b*": 0, "C*": 0}, "sunlight_absorbed_by_an_opaque_piece_percent": 16, "daylight_through_a_10_nm_film_percent": 22, "width_of_hyperbolic_range_eV": 0.0, "absorption_of_a_small_sphere_in_water_um2_per_um3": {"400 to 700 nm": 8.2, "700 to 1350 nm": 2.0}, "mean_interband_ε2_from_800_to_2500_nm": 62}, "ground_state": {"method": "r²SCAN", "program": "dft", "energy_above_hull_meV_per_atom": 79, "magnetic_order": "none"}, "notes_on_the_results": {"notes": ["The free electrons' plasma energy is 5.88 eV (6.5 at 31° from c, 5.8 along b and 5.3 at 50° from a). The plasmon is given for light polarised in the direction in which the crystal conducts best. With the transitions between bands, the lowest plasmon lies at 10.38 eV, where that polarisation's ε₁ rises through zero and ε₂, with the free electrons' part, is 0.44.", "Up to 8 eV, the mean ε₂ of the transitions between bands has a local peak of 1.0 at 5.9 eV. For light polarised in the direction in which the crystal conducts best, the ε₂ of the transitions between bands is already over 1 at 0.3 eV, the lowest energy that is looked at, so no onset is given. But it falls under 1 higher up. Counting only energies below 5 eV, it stays there longest from 4.65 eV, and that stretch lasts up to 20 eV, as far as is looked. A clear window, in which it stays under 1 just above the plasmon, is looked for only where the plasmon lies under 5 eV.", "At 633 nm, depending on the polarisation, the reflectance runs from 81 to 85%, a contrast of 3 points by the unrounded values.", "The absorption of a small sphere of it in water has no strong, clear peak between 0.5 and 5 eV, but rises to 544 μm² per μm³ by 5 eV. The sphere's plasmon needs ε₁ near −3.5 and a small ε₂."]}, "run_times": {"this_property": ["r²SCAN single point with independent-particle optics (11 atoms, 270 k-points, 135-point k-mesh for the optics, 137 bands, k·p interpolation between the k-points): 89 s on 16 vCPUs (Intel Xeon)."]}}